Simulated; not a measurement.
{"formula": "CaAl4O7", "space_group": "C2/c", "property": "relaxed structure and formation energy", "method": {"name": "r²SCAN", "program": "dft", "known_error": "On oxides and halides in our tests, it missed measured formation enthalpies by 0.07 eV per atom and volumes by 1% on average. Its competing phases and elements may have used one too. Put on one zero, their energies agreed within 0.13 meV per atom in nine of ten, but about one magnetic run in fifty ended in another state."}, "notes": ["A learned potential took the relaxation's first steps, and DFT finished it. No distortion of lower symmetry was looked for, except any that an order of spins or orbitals brings, so the crystal may be unstable against one.", "The hull is built from a list of measured and predicted phases of these elements, in the same method. Most of those were relaxed by a learned potential and then loosely by DFT, which in a few left the potential's cell as it was.", "A label such as Al1 counts that element's sites, in the structure's order.", "The formation energy is relative to fcc Ca, fcc Al and O₂ molecules.", "Our list of phases has no other structure of this formula, so none was compared.", "The gap in r²SCAN is typically 20 to 30% too narrow, by our tests."], "structure": {"cell": {"a": 12.855, "b": 8.876, "c": 5.449, "beta": 106.51}, "sites": [["Ca", "4e", 0, 0.1937, 0.25], ["Al", "8f", 0.1204, 0.4405, 0.7442], ["Al", "8f", 0.1632, 0.0861, 0.8038], ["O", "4e", 0, 0.4681, 0.25], ["O", "8f", 0.1152, 0.0532, 0.0689], ["O", "8f", 0.1185, 0.2549, 0.6489], ["O", "8f", 0.1929, 0.4436, 0.0808]], "relaxed_in": "r²SCAN", "before_relaxation": {"source": "a measured one from the Crystallography Open Database", "space_group": "C2/c", "cell": {"a": 12.886, "b": 8.883, "c": 5.442, "beta": 106.9}, "sites": [["Ca", "4e", 0, 0.1894, 0.25], ["Al", "8f", 0.1212, 0.4414, 0.7419], ["Al", "8f", 0.163, 0.0854, 0.8076], ["O", "4e", 0, 0.4714, 0.25], ["O", "8f", 0.1155, 0.0514, 0.0653], ["O", "8f", 0.1183, 0.2535, 0.6483], ["O", "8f", 0.1952, 0.443, 0.0829]]}}, "values": {"formation_energy_eV_per_atom": -3.316, "energy_above_hull_meV_per_atom": 3, "cohesive_energy_eV_per_atom": 6.34, "band_gap_eV": 4.77, "gap_is_direct": true, "least_direct_gap_eV": 4.77, "density_g_per_cm3": 2.9, "volume_Å3_per_atom": 12.42, "magnetic_order": "none", "dimensions_of_bonding": 3, "is_polar": false, "nearest_neighbours_Å": {"Al–O": 1.73, "Ca–O": 2.34}, "neighbours": {"Ca": "7 O (5 at 2.34 to 2.44 and 2 at 2.92 Å)", "Al1 and Al2": "4 O at 1.73 to 1.81 Å [AlO₄ tetrahedron, angles 100 to 121°]", "O1 and O3": "2 Al at 1.73 to 1.76 Å (125 to 135° apart) and 1 Ca at 2.34 to 2.44 Å", "O2": "2 Al at 1.75 and 1.76 Å (126° apart) and 2 Ca at 2.36 and 2.92 Å", "O4": "3 Al (1 at 1.79, 1 at 1.80 and 1 at 1.81 Å)"}, "shortest_distances_of_other_pairs_Å": {"Al–Al": 2.92, "Ca–Al": 3.21}, "lowest_mixture_of_other_formulas": [{"formula": "CaAl2O4", "space_group": "P2_1/m", "share_of_atoms": 0.583, "formation_energy_eV_per_atom": -3.327, "structure_is_from": "the Materials Project"}, {"formula": "Al2O3", "space_group": "R-3c", "share_of_atoms": 0.417, "formation_energy_eV_per_atom": -3.308, "structure_is_from": "the Materials Project"}], "energy_above_that_mixture_meV_per_atom": 3}, "measured": ["Measured at 295 K: a = 12.886 Å, b = 8.883 Å, c = 5.442 Å and β = 106.90° (Personal communication to COD, 2012; COD 3500014). The relaxed volume is the same. In the measured cell, the relaxed fractional coordinates put every atom within 0.04 Å of its measured place.", "The measured enthalpy of formation is −3.461 eV per atom, at 298 K, by solution calorimetry, taken here to be of the form with space group C2/c (Geiger et al., Geochimica et Cosmochimica Acta, 1988).", "The measured bulk modulus is 123 GPa, by high-pressure x-ray diffraction, on a single crystal (Cámara et al., Il tempo del pianeta Terra e il tempo dell’uomo: le geoscienze tra passato e futuro, 2019).", "The measured static permittivity is 8.45, by microwave dielectric measurement, on a polycrystal (Wu et al., Journal of Materials Science: Materials in Electronics, 2020).", "A measured enthalpy of formation is usually for about 298 K, and from the elements in their standard states. It includes zero-point motion and the heat that the compound and its elements take up from 0 K, which a calculated formation energy leaves out.", "Measured: density 2.91 g/cm³ (printed as relative density).", "Measured: density 2.91 g/cm³ (293 K).", "Measured: formation enthalpy -3992.8 kJ/mol (298 K).", "Measured: formation enthalpy -4025.8 kJ/mol (298 K).", "Measured: volume 12.32 Å³/atom (diffraction)."], "notes_on_the_results": {"notes": ["Through its 7 O, Ca shares edges with 2 Ca and 4 Al, and corners with 6 Al. Through its 4 O, Al1 shares corners with 2 Ca and 6 Al (Al–O–Al 109 to 135°). Through its 4 O, Al2 shares edges with 2 Ca, and corners with 1 Ca and 5 Al (Al–O–Al 122 to 135°).", "The relaxed crystal is itself among the listed phases, one from the Materials Project, and the Materials Project or the COD lists a sample in its space group.", "No moments survive from a start with parallel spins.", "The band gap is direct, at Γ."]}, "run_times": {"relaxation_and_ground_state": ["r²SCAN single point (24 atoms, 36 k-points, spin-polarised): 15 s on 4 vCPUs (AMD EPYC).", "r²SCAN single point (24 atoms, 135 k-points): 9 s on 16 vCPUs (AMD EPYC).", "r²SCAN relaxation (24 atoms, 36 k-points, 6 steps): 7 s on 16 vCPUs (AMD EPYC).", "r²SCAN single point with band energies (24 atoms, 36 k-points, bands at 78 k-points): 8 s on 16 vCPUs (AMD EPYC).", "r²SCAN single point with band energies (24 atoms, 36 k-points, bands at 5 k-points): 8 s on 4 vCPUs (AMD EPYC).", "Together these used 7.9 vCPU-minutes."]}}